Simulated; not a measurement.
{"formula": "MgZnSe2", "space_group": "Pmn2_1", "property": "second-order optical susceptibility", "method": {"name": "r²SCAN perturbation theory to third order, for the electrons at low frequency with the ions held, on the structure from r²SCAN+rVV10", "program": "The DFT code, with our own scripts for the figures over directions", "known_error": "In our tests on 17 crystals with gaps over 1.5 eV in r²SCAN, a main entry was typically 15% from the one measured with infrared light and at worst 3 times it, in NaNO₂, and small entries were far rougher."}, "notes": ["The response has local fields but no excitons, and keeps r²SCAN's own gap, which is about 2.6 eV on its k-mesh, though a mesh can miss the band edges.", "d is half of χ⁽²⁾, in Voigt's notation with x, y and z along a, b and c. Symmetry, and Kleinman's at low frequency, gives the entries that aren't listed, and all change sign in the inverted crystal.", "A powder's d is Kurtz and Perry's root mean square over orientations, which ignores phase matching. The largest d is a size, without its sign.", "The remaining notes are on the crystal's structure and ground state.", "The gap in r²SCAN+rVV10 is typically 20 to 30% too narrow, by our tests."], "structure": {"cell": {"a": 4.079, "b": 7.131, "c": 6.657}, "sites": [["Mg", "2a", 0, 0.0864, 0], ["Zn", "2a", 0, 0.4209, 0.499], ["Se", "2a", 0, 0.0958, 0.6168], ["Se", "2a", 0, 0.4262, 0.129]], "relaxed_in": "r²SCAN+rVV10", "starting_structure": "a calculated one from the Alexandria database"}, "values": {"powder_d_pm_per_V": 5.6, "largest_d_with_pump_and_harmonic_polarised_alike_pm_per_V": 10.3, "light_polarised_for_that_d": "along c", "d_pm_per_V": {"d33": -10.3, "d31": 5.81, "d32": 4.29}, "refractive_indices_for_light_polarised": {"along a": 2.28, "along b": 2.254, "along c": 2.296}, "miller_ratio_pm_per_V": 0.076}, "ground_state": {"method": "r²SCAN+rVV10", "program": "dft", "energy_above_hull_meV_per_atom": 27, "magnetic_order": "none"}, "notes_on_the_results": {"notes": ["Miller's ratio is the powder's d over the cube of the mean linear susceptibility. The run bounds its own numerical error at 0.01 pm/V in an entry of d."]}, "run_times": {"this_property": ["r²SCAN DFPT Raman tensors and χ⁽²⁾ with their ground state (8 atoms, 96 k-points, 360-point k-mesh for the density and further k-points of its own for the field's response): 2.7 min on 16 vCPUs (AMD EPYC)."]}}